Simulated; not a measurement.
{"series": "Core levels after adsorption of water and the alcohols, ROH, on hydroxylated α-Al₂O₃(0001), with 5.1 terminal OH and 5.1 bridging OH per nm²", "what_changes": "the group R", "about": "These values are gathered from the members' own records, and the series may have further members that aren't given here. A pair of members is compared in the methods that have both. The methods disagree on it if two put it in opposite orders, each by more than any stated margin, and it's otherwise too close to tell if one is within that margin. Signs are counted likewise. A percentage is null where the mean size is within the margin. Agreement between methods doesn't show that they're right.", "quantities": [{"quantity": "O 1s binding energy from the clean face's vacuum level, in eV", "methods_and_checks": ["Plane-wave PAW DFT in VASP 6.6.1, as the difference of total energies with and without a core hole, corrected on a surface for the hole's periodic images. Each functional takes the same structure, which r²SCAN+rVV10 in our DFT code relaxed, mostly from a learned potential's proposal. Each element's binding energies are tied to one measured line, so the functionals' agreement on their size shows little, and it's their changes between members that test them. The runs have a frozen core, and on our test molecules r²SCAN's 2p shifts of Al, Si, P and S were on average 6 to 7% larger than all-electron PySCF's, by up to 0.6 eV, and some metals' were off by as large a share or more. A small shift whose initial- and final-state parts nearly cancel can be off by a larger one. A member with unlike atoms of an element gives the sort that its note names. Unless the quantity names an element, that atom can be of another element from one member to the next, as the one that binds comes first. Outside metals each face has its own zero, its vacuum level, so a change of binding energy between faces includes that of their potentials, and spectra wouldn't show it as it stands. Members can differ in their site and coverage, and their own records have the known errors."], "members": [{"member": "MeOH", "note": "1s of O in MeOH, bonded to H and C, and to Al of the surface", "r²SCAN": 540.14, "HSE06": 540.18, "PBEsol": 540.03}, {"member": "EtOH", "note": "1s of O in EtOH, bonded to H and C, and to Al of the surface", "r²SCAN": 539.95, "HSE06": 539.98, "PBEsol": 539.84}], "agreement": {"margin": 0.1, "all methods": {"on_each_member's_sign": {"agree": 2, "disagree": 0}, "on_each_pair's_order": {"agree": 1, "disagree": 0}}, "HSE06 against r²SCAN": {"on_each_member's_sign": {"agree": 2, "disagree": 0}, "on_each_pair's_order": {"agree": 1, "disagree": 0}, "mean_difference": 0.035, "mean_absolute_difference_as_percent_of_the_mean_size": 0.0, "mean_absolute_difference_in_changes_between_members_as_percent_of_their_mean_size": 5.3}, "PBEsol against r²SCAN": {"on_each_member's_sign": {"agree": 2, "disagree": 0}, "on_each_pair's_order": {"agree": 1, "disagree": 0}, "mean_difference": -0.11, "mean_absolute_difference_as_percent_of_the_mean_size": 0.0, "mean_absolute_difference_in_changes_between_members_as_percent_of_their_mean_size": 0.0}}}, {"quantity": "shift of the named atom's line from the free molecule's, in eV", "methods_and_checks": ["Plane-wave PAW DFT in VASP 6.6.1, as the difference of total energies with and without a core hole, corrected on a surface for the hole's periodic images. Each functional takes the same structure, which r²SCAN+rVV10 in our DFT code relaxed, mostly from a learned potential's proposal. Each element's binding energies are tied to one measured line, so the functionals' agreement on their size shows little, and it's their changes between members that test them. The runs have a frozen core, and on our test molecules r²SCAN's 2p shifts of Al, Si, P and S were on average 6 to 7% larger than all-electron PySCF's, by up to 0.6 eV, and some metals' were off by as large a share or more. A small shift whose initial- and final-state parts nearly cancel can be off by a larger one. A member with unlike atoms of an element gives the sort that its note names. Unless the quantity names an element, that atom can be of another element from one member to the next, as the one that binds comes first. Outside metals each face has its own zero, its vacuum level, so a change of binding energy between faces includes that of their potentials, and spectra wouldn't show it as it stands. Members can differ in their site and coverage, and their own records have the known errors."], "members": [{"member": "MeOH", "note": "1s of O in MeOH, bonded to H and C, and to Al of the surface; counted from free MeOH's O bonded to H and C", "r²SCAN": 1.04, "HSE06": 1.08, "PBEsol": 0.85}, {"member": "EtOH", "note": "1s of O in EtOH, bonded to H and C, and to Al of the surface; counted from free EtOH's O bonded to H and C", "r²SCAN": 1.18, "HSE06": 1.22, "PBEsol": 1.01}], "agreement": {"margin": 0.1, "all methods": {"on_each_member's_sign": {"agree": 2, "disagree": 0}, "on_each_pair's_order": {"agree": 1, "disagree": 0}}, "HSE06 against r²SCAN": {"on_each_member's_sign": {"agree": 2, "disagree": 0}, "on_each_pair's_order": {"agree": 1, "disagree": 0}, "mean_difference": 0.04, "mean_absolute_difference_as_percent_of_the_mean_size": 3.6, "mean_absolute_difference_in_changes_between_members_as_percent_of_their_mean_size": 0.0}, "PBEsol against r²SCAN": {"on_each_member's_sign": {"agree": 2, "disagree": 0}, "on_each_pair's_order": {"agree": 1, "disagree": 0}, "mean_difference": -0.18, "mean_absolute_difference_as_percent_of_the_mean_size": 16.2, "mean_absolute_difference_in_changes_between_members_as_percent_of_their_mean_size": 14.3}}}, {"quantity": "C 1s binding energy from the clean face's vacuum level, in eV", "methods_and_checks": ["Plane-wave PAW DFT in VASP 6.6.1, as the difference of total energies with and without a core hole, corrected on a surface for the hole's periodic images. Each functional takes the same structure, which r²SCAN+rVV10 in our DFT code relaxed, mostly from a learned potential's proposal. Each element's binding energies are tied to one measured line, so the functionals' agreement on their size shows little, and it's their changes between members that test them. The runs have a frozen core, and on our test molecules r²SCAN's 2p shifts of Al, Si, P and S were on average 6 to 7% larger than all-electron PySCF's, by up to 0.6 eV, and some metals' were off by as large a share or more. A small shift whose initial- and final-state parts nearly cancel can be off by a larger one. A member with unlike atoms of an element gives the sort that its note names. Unless the quantity names an element, that atom can be of another element from one member to the next, as the one that binds comes first. Outside metals each face has its own zero, its vacuum level, so a change of binding energy between faces includes that of their potentials, and spectra wouldn't show it as it stands. Members can differ in their site and coverage, and their own records have the known errors."], "members": [{"member": "MeOH", "note": "1s of C in MeOH, bonded to 3 H and O", "r²SCAN": 293.03, "HSE06": 293.12, "PBEsol": 292.84}, {"member": "EtOH", "note": "1s of C in EtOH, bonded to 2 H, O and C", "r²SCAN": 293.33, "HSE06": 293.43, "PBEsol": 293.17}], "agreement": {"margin": 0.1, "all methods": {"on_each_member's_sign": {"agree": 2, "disagree": 0}, "on_each_pair's_order": {"agree": 1, "disagree": 0}}, "HSE06 against r²SCAN": {"on_each_member's_sign": {"agree": 2, "disagree": 0}, "on_each_pair's_order": {"agree": 1, "disagree": 0}, "mean_difference": 0.095, "mean_absolute_difference_as_percent_of_the_mean_size": 0.0, "mean_absolute_difference_in_changes_between_members_as_percent_of_their_mean_size": 3.3}, "PBEsol against r²SCAN": {"on_each_member's_sign": {"agree": 2, "disagree": 0}, "on_each_pair's_order": {"agree": 1, "disagree": 0}, "mean_difference": -0.175, "mean_absolute_difference_as_percent_of_the_mean_size": 0.1, "mean_absolute_difference_in_changes_between_members_as_percent_of_their_mean_size": 10.0}}}, {"quantity": "shift from the substrate's own line, of a surface atom that the species has changed, in eV", "methods_and_checks": ["Plane-wave PAW DFT in VASP 6.6.1, as the difference of total energies with and without a core hole, corrected on a surface for the hole's periodic images. Each functional takes the same structure, which r²SCAN+rVV10 in our DFT code relaxed, mostly from a learned potential's proposal. Each element's binding energies are tied to one measured line, so the functionals' agreement on their size shows little, and it's their changes between members that test them. The runs have a frozen core, and on our test molecules r²SCAN's 2p shifts of Al, Si, P and S were on average 6 to 7% larger than all-electron PySCF's, by up to 0.6 eV, and some metals' were off by as large a share or more. A small shift whose initial- and final-state parts nearly cancel can be off by a larger one. A member with unlike atoms of an element gives the sort that its note names. Unless the quantity names an element, that atom can be of another element from one member to the next, as the one that binds comes first. Outside metals each face has its own zero, its vacuum level, so a change of binding energy between faces includes that of their potentials, and spectra wouldn't show it as it stands. Members can differ in their site and coverage, and their own records have the known errors."], "members": [{"member": "MeOH", "note": "2p3/2 of surface Al bonded to 4 O, and to O of the species", "r²SCAN": 0.72, "HSE06": 0.77, "PBEsol": 0.74}, {"member": "EtOH", "note": "2p3/2 of surface Al bonded to 4 O, and to O of the species", "r²SCAN": 0.74, "HSE06": 0.79, "PBEsol": 0.76}], "agreement": {"margin": 0.1, "all methods": {"on_each_member's_sign": {"agree": 2, "disagree": 0}, "on_each_pair's_order": {"agree": 0, "disagree": 0, "too_close_to_tell": 1}}, "HSE06 against r²SCAN": {"on_each_member's_sign": {"agree": 2, "disagree": 0}, "on_each_pair's_order": {"agree": 0, "disagree": 0, "too_close_to_tell": 1}, "mean_difference": 0.05, "mean_absolute_difference_as_percent_of_the_mean_size": 6.8, "mean_absolute_difference_in_changes_between_members_as_percent_of_their_mean_size": null}, "PBEsol against r²SCAN": {"on_each_member's_sign": {"agree": 2, "disagree": 0}, "on_each_pair's_order": {"agree": 0, "disagree": 0, "too_close_to_tell": 1}, "mean_difference": 0.02, "mean_absolute_difference_as_percent_of_the_mean_size": 2.7, "mean_absolute_difference_in_changes_between_members_as_percent_of_their_mean_size": null}}}]}